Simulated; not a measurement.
{"formula": "K3CrF6", "space_group": "Fm-3m", "property": "band gap", "method": {"name": "HSE06, without phonons or spin–orbit coupling", "program": "dft", "known_error": "In our tests on 44 magnetic insulators of 3d metals, HSE06 missed the measured gap, mostly an edge of absorption, by 0.7 eV on average, and was usually too wide."}, "notes": ["Excitations within a partly filled d shell can absorb light far below this gap.", "The remaining notes are on the crystal's structure and ground state.", "r²SCAN+U can choose the wrong magnetic order, or give one to a crystal that really has none."], "caution": "The crystal's structure or ground state is in some doubt; see the notes after the results.", "structure": {"cell": {"a": 8.725}, "sites": [["K", "4a", 0, 0, 0], ["K", "8c", 0.25, 0.25, 0.25], ["Cr", "4b", 0.5, 0.5, 0.5], ["F", "24e", 0.2815, 0, 0]], "relaxed_in": "r²SCAN+U (U = 1 eV on Cr)", "starting_structure": "a calculated one from the Materials Cloud three-dimensional crystals database, as copied in the data set Massive Atomic Diversity"}, "values": {"band_gap_eV": 6.06, "gap_type": "direct", "valence_top_at": "X", "conduction_bottom_at": "X", "least_direct_gap_eV": 6.06, "sizes_of_the_largest_moments_within_atomic_spheres_μB": {"Cr": 2.42}}, "ground_state": {"method": "r²SCAN+U", "program": "dft", "energy_above_hull_meV_per_atom": 28, "band_gap_eV": 4.3, "magnetic_order": "ferromagnetic", "kind_of_order_is_decided_in_this_method": false}, "notes_on_the_results": {"notes": ["Both edges belong to the majority spin.", "The remaining notes are on the crystal's structure and ground state.", "The crystal lies 28 meV per atom above another structure of this formula, one built by analogy with a form of Na₃CrF₆, in space group P2_1/c.", "The magnetic order is undecided, since the lowest states are too close to rank with confidence."]}, "run_times": {"this_property": ["HSE06 single point with band energies (10 atoms, 3×3×3 k-mesh, bands at 3 k-points, spin-polarised): 21 s on 16 vCPUs (AMD EPYC)."]}}